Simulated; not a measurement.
{"formula": "TiNbZnSn", "space_group": "Pmmm", "property": "plasma frequency and Fermi velocity", "method": {"name": "r²SCAN", "program": "The DFT code and BoltzTraP2 26.3.1", "known_error": "In our tests on 28 metals, its plasma frequencies missed the measured ones by 13% in the median and were mostly too high, most of all in the magnets Fe and FeSn, at 1.7 and 2.6 times the measured."}, "notes": ["BoltzTraP2 interpolated the bands from 468 irreducible k-points. The sums over the Fermi surface are at 300 K, without spin–orbit coupling. The plasma frequency is Drude's, unscreened. All electrons are taken to have one mean free path λ, which isn't calculated. Correlations that make electrons heavier are left out."], "values": {"plasma_frequency_eV": 4.63, "rms_fermi_velocity_1e5_m_per_s": 5.5, "resistivity_times_mean_free_path_1e-16_ohm_m2": 13.2, "lowest_plasma_frequency_eV": 4.36, "highest_plasma_frequency_eV": 4.79, "resistivity_times_mean_free_path_along_best_axis_1e-16_ohm_m2": 12.7, "resistivity_times_mean_free_path_along_worst_axis_1e-16_ohm_m2": 14.1}, "structure": {"cell": {"a": 3.96, "b": 4.058, "c": 4.308}, "sites": [["Ti", "1a", 0, 0, 0], ["Nb", "1f", 0.5, 0.5, 0], ["Zn", "1g", 0, 0.5, 0.5], ["Sn", "1d", 0.5, 0, 0.5]], "relaxed_in": "r²SCAN", "starting_structure": "a calculated one from the Alexandria database"}, "ground_state": {"method": "r²SCAN", "program": "dft", "energy_above_hull_meV_per_atom": 77, "magnetic_order": "none"}, "notes_on_the_results": {"notes": ["The plasma frequency is 4.79 eV along a, 4.74 along b and 4.36 along c, with a root mean square of 4.63. On their own k-mesh, these sums have 0.47 states per eV and atom at the Fermi level.", "The resistivity times λ is 12.7 × 10⁻¹⁶ Ω m² along a, 13.1 along b and 14.1 along c, with a harmonic mean of 13.2."]}, "run_times": {"this_property": ["r²SCAN single point with band energies, 3 runs (4 atoms, 640 k-points): from 11 s (bands at 189 k-points) to 12 s (bands at 468 k-points) on 4 vCPUs, summing to 34 s.", "BoltzTraP2, band interpolation and Boltzmann transport, 2 runs (4 atoms, 5 bands): 8 s (189 irreducible k-points) and 10 s (468 irreducible k-points) on 4 vCPUs (AMD EPYC).", "Together these used 3.5 vCPU-minutes."]}}